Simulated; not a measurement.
{"formula": "Rh2CuSn", "space_group": "Fm-3m", "property": "dilute substitutional solute", "of": {"solute": "Al"}, "method": {"name": "r²SCAN supercell, relaxed in a fixed cell and corrected for its strain", "program": "dft", "known_error": "In pure non-magnetic metals, plain r²SCAN missed 22 measured heats of solution by 0.13 eV on average and up to 0.5, 32 changes of volume by 0.6 Å³ and up to 3.8, with transition metals' the worst, and 18 bindings with a vacancy by 0.07 eV and up to 0.2, and all three heats at saturation were 0.3 to 0.7 eV too high; no compound was checked."}, "notes": ["One atom of Al took the place of one of Cu or Sn or Rh in a supercell of 64 atoms that repeats every 10.7 Å, and the atoms were relaxed in the fixed cell. Each of three unlike sites was calculated.", "The values leave out spin–orbit coupling."], "values": {"replaces": "Cu", "heat_of_solution_from_its_element_eV": -2.34, "chemical_potential_of_the_replaced_atom_for_that_heat_from_its_element_eV": -0.35, "heat_of_solution_at_saturation_eV": -0.15, "change_of_volume_Å3_per_solute_atom": 1.5}, "structure": {"cell": {"a": 6.154}, "sites": [["Rh", "8c", 0.25, 0.25, 0.25], ["Cu", "4a", 0, 0, 0], ["Sn", "4b", 0.5, 0.5, 0.5]], "relaxed_in": "r²SCAN", "starting_structure": "a measured one from the Crystallography Open Database"}, "ground_state": {"method": "r²SCAN", "program": "dft", "energy_above_hull_meV_per_atom": 0, "magnetic_order": "none"}, "notes_on_the_results": {"notes": ["Its heat of solution on Cu is −2.34 eV, counted from fcc Al (space group Fm-3m), so dissolving it gives off heat. That is for the growth of the host that favours the solute most, with a chemical potential, counted from the element at 0 K, of −0.35 eV for Cu, in equilibrium with solid Rh₂Sn from the Materials Project. The heat would be −2.20 eV on Sn and 0.04 eV on Rh, in the growth that favours each. So those differences needn't be site preferences. The Al prefers the site of Cu to that of Sn by 0.49 eV where the host is grown poorest in Cu, the site of Sn to that of Cu by 0.21 eV where it is poorest in Sn, and the site of Cu to that of Sn by 0.78 eV where it is poorest in Rh. At saturation the heat on Cu is −0.15 eV, with chemical potentials, counted from the elements at 0 K, of −1.84 eV for Al and 0.00 eV for Cu, in equilibrium with solid RhAl from the Materials Project and solid RhSn (structure by analogy). That heat depends on how stable solid RhSn really is, for which only a predicted structure was used. With little or no cost even then, it may dissolve far beyond the dilute limit, or form a compound that isn't listed.", "With the Al on Cu, relaxing moves the nearest atoms: 8 Rh by 0.05 Å inwards; 6 Sn by 0.05 Å outwards. The Al stays on the site, and as nearest neighbours has 8 Rh at 2.61 Å and 6 Sn at 3.12 Å. By the cell's stress and the host's bulk modulus, each atom of Al would swell the crystal by 1.5 Å³, or 10% of a mean atom's volume. This state has no moments, and no run started with one on the solute.", "On Sn the Al would change the volume by −6.2 Å³, and has 8 Rh at 2.60 Å and 6 Cu at 3.06 Å. On Rh it would change the volume by +3.5 Å³, and has 4 Cu at 2.63 Å, 4 Sn at 2.84 Å and 6 Rh at 2.94 Å.", "No site between the atoms was calculated. Each cell was relaxed again after the Al had been pushed 0.3 Å off its place, so that no symmetry could hold it. That gained no more than 0.02 eV. A lower form may still have been missed. Zero-point motion and the entropy of vibrations are left out."]}, "run_times": {"this_property": ["Choice of a supercell: 2 s on 16 vCPUs (AMD EPYC).", "r²SCAN single point, 3 runs (4 atoms, 3,456 k-points): 8 to 9 s each on 4 vCPUs, summing to 25 s.", "r²SCAN single point, 6 runs (64 atoms): from 24 s (3×3×3 k-mesh, spin-polarised) to 80 s (6×6×6 k-mesh) on 16 vCPUs (AMD EPYC), summing to 5.1 min.", "r²SCAN relaxation in a fixed cell, 9 runs (64 atoms, 3×3×3 k-mesh): from 15 s (3 steps) to 2.5 min (5 steps) on 16 vCPUs, summing to 9.8 min.", "Together these used 4.0 vCPU-hours.", "Its runs, timed or not, include those on the perfect crystal, but not any shared ones behind its elements' energies and its competing phases."]}}